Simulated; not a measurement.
{"formula": "Sc2S2ICl", "space_group": "Pmm2", "property": "refractive index and optical absorption", "method": {"name": "r²SCAN+rVV10 by independent particles, moved to HSE06's gap, without excitons, local fields, phonons or spin–orbit coupling", "program": "dft", "known_error": "In our tests on 54 crystals with direct gaps over 1.2 eV, it missed the refractive index measured below the gap by 3% on average, while Abbe numbers were about a quarter too high, and absorption near the edge was often only half the measured."}, "notes": ["Local fields would lower the index and the absorption most for light polarised perpendicular to its layers. In our tests on four layered semiconductors, that index less the one within the layers was 0.2 to 0.6 too high, so a large birefringence may be half the real one, and a small one many times too small or of the wrong sign. If p, d or f levels of I form a band edge, spin–orbit coupling mixes them, which can brighten a weak or forbidden transition, though not one that parity forbids, and can shrink the spread between polarisations.", "The onsets share the error of HSE06's gap. In our tests on 150 semiconductors to which it gave 1 to 4 eV, HSE06 missed the measured gap by 0.3 eV on average, and was up to about 1 eV too narrow in ionic ones.", "The remaining notes are on the crystal's structure and ground state.", "The gap in r²SCAN+rVV10 is typically 20 to 30% too narrow, by our tests.", "With spin–orbit coupling a gap in r²SCAN+rVV10 is usually too narrow, so it needn't be nearer the real one than the gap without."], "caution": "Some of these results are doubtful; see the notes after them.", "values": {"refractive_index_at_long_wavelengths": 2.33, "electronic_permittivity": 5.43, "refractive_index_at_589_nm": 2.51, "refractive_index_at_589_nm_by_polarisation": {"along a": 2.59, "along b": 2.55, "along c": 2.37}, "birefringence_at_long_wavelengths": 0.142, "birefringence_at_589_nm": 0.218, "abbe_number": null, "onset_of_direct_absorption_at_1_per_μm_eV": 2.8, "onset_above_band_gap_eV": 0.21, "onset_of_direct_absorption_at_10_per_μm_eV": 3.3, "direct_absorption_at_589_nm_per_μm": 0, "efficiency_of_an_ideal_solar_cell_0.5_μm_thick_by_direct_absorption_percent": 7.3}, "structure": {"cell": {"a": 3.788, "b": 5.084, "c": 8.148}, "sites": [["Sc", "1a", 0, 0, 0], ["Sc", "1d", 0.5, 0.5, 0.2504], ["S", "1b", 0, 0.5, 0.0368], ["S", "1c", 0.5, 0, 0.2163], ["I", "1b", 0, 0.5, 0.5123], ["Cl", "1c", 0.5, 0, 0.7955]], "relaxed_in": "r²SCAN+rVV10", "starting_structure": "a calculated one, made by putting other elements into a structure from the Materials Project or the Crystallography Open Database and relaxing it with the learned potential PET-OMat"}, "ground_state": {"method": "r²SCAN+rVV10", "program": "dft", "energy_above_hull_meV_per_atom": 9, "magnetic_order": "none"}, "notes_on_the_results": {"notes": ["Every transition is moved up by 0.67 eV, which makes the least direct gap 2.67 eV, as in HSE06. The band gap in HSE06 is 2.59 eV, and without phonons nothing is absorbed between the two.", "The transition across r²SCAN+rVV10's least direct gap, at Γ, is weak: its Kane energy 2|p|²/m is 0.36 eV, as a mean over polarisations (1.1 along a, 0.00 along b and 0.00 along c). The first transition at that point whose mean Kane energy is 1 eV or more lies 0.59 eV higher.", "Some polarisation reaches 1 per μm at 2.70 eV, and at 3.27 eV all of them do, a spread of 0.57 eV. By axis, it is first reached at 2.70 eV along a, 2.83 eV along b and 3.27 eV along c.", "Up to 10 eV, the mean ε₂, smoothed by 0.1 eV, has peaks of 4.5 at 3.5 eV, 7.4 at 4.1 eV, 6.7 at 4.7 eV and 6.2 at 5.6 eV.", "The mean index rises by 0.1845 from 656 to 486 nm, for an Abbe number of 8.2, which doesn't count, since the crystal absorbs at or near those wavelengths.", "Sunlight (AM1.5G) offers 5.2 mA/cm² above the band gap of 2.59 eV, of which a film 500 nm thick on a mirror, with no reflection at its front, absorbs 3.5 by direct transitions. With only the radiative loss of a perfect absorber with that gap, a film's efficiency would be 7.3%.", "Spin–orbit coupling, which is left out, narrows the least direct gap by 0.11 eV, and may move the onsets by as much."]}, "run_times": {"this_property": ["HSE06 single point with band energies (6 atoms, 64 k-points, bands at 1 k-point): 9 s on 16 vCPUs (AMD EPYC).", "r²SCAN+rVV10 single point with independent-particle optics (6 atoms, 108 k-points, 68 bands, k·p interpolation between the k-points): 46 s on 4 vCPUs (Intel Xeon).", "r²SCAN+rVV10 single point with independent-particle optics (6 atoms, 108 k-points, 1 k-point for the optics, 22 empty bands): 18 s on 4 vCPUs (AMD EPYC).", "Together these used 6.7 vCPU-minutes."]}}